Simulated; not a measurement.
{"formula": "AgP2O6", "space_group": "Cmcm", "property": "band gap and magnetic moments under pressure", "method": {"name": "r²SCAN, from cells of slightly less and more volume with the shape and atoms relaxed, at 0 K", "program": "dft", "known_error": "In our tests of r²SCAN on nine mostly stiff crystals without moments, the gap's dE/d ln V was on average 1.0 eV from the measured one and its dE/dP 7 meV per GPa, though a soft crystal's error per GPa can be many times that, and those tests say nothing of a magnet's slopes."}, "notes": ["The remaining notes are on the crystal's structure and ground state.", "r²SCAN can choose the wrong magnetic order, or give one to a crystal that really has none."], "caution": "Some of these results are doubtful; see the notes after them.", "structure": {"cell": {"a": 10.102, "b": 9.009, "c": 4.985}, "sites": [["Ag", "4c", 0, 0.115, 0.25], ["P", "8g", 0.2176, 0.4134, 0.25], ["O", "8e", 0.3452, 0, 0], ["O", "8g", 0.1346, 0.9259, 0.25], ["O", "8g", 0.1655, 0.2589, 0.25]], "relaxed_in": "r²SCAN", "starting_structure": "a calculated one from the Open Quantum Materials Database"}, "values": {"gap_slope_with_pressure_meV_per_GPa": null, "gap_slope_with_log_volume_eV": null, "least_direct_gap_slope_with_log_volume_eV": null, "log_moment_slope_with_log_volume": null, "hydrostatic_bulk_modulus_GPa": null}, "ground_state": {"method": "r²SCAN", "program": "dft", "energy_above_hull_meV_per_atom": 0, "band_gap_eV": 0.93, "magnetic_order": "antiferromagnetic"}, "notes_on_the_results": {"notes": ["Under pressure the cell's shape doesn't follow smoothly, so the numbers that follow may be far off, and don't count as results. With 2% less and more volume (steps of 0.02 in ln V), and the shape and atoms relaxed, in the same magnetic order, the pressure changes by +1.84 and −1.67 GPa, which is a bulk modulus of 87.7 GPa. Each 1% of volume changes a by 0.25%, b by 0.41% and c by 0.33%. The r²SCAN gap changes by +23 meV when squeezed and by −29 meV when stretched, so dE/d ln V is −1.31 eV and dE/dP is 14.9 meV per GPa. The least direct gap changes by +23 meV when squeezed and by −33 meV when stretched. Those make no single slope. The squeezed side alone gives a dE/d ln V of −1.13 eV and the stretched side −1.64, and neither counts as a result. The integral of the spin density's size, which is 0.10 μB per atom, changes by +0.27% when squeezed and by −0.37% when stretched, so d ln m/d ln V is −0.16.", "Its elastic constants didn't settle whether the structure is mechanically stable, and these results are for it with its symmetry kept.", "The remaining notes are on the crystal's structure and ground state.", "The crystal's relaxation began in space group C2/c with 18 atoms in the primitive cell, and ended within 0.03 Å of the higher symmetry of space group Cmcm.", "Without a U, the gap in r²SCAN of a compound with moments on an open d shell can be several times too narrow."]}, "run_times": {"this_property": ["r²SCAN relaxation in a fixed cell, 9 runs (36 atoms, 90 k-points, spin-polarised): from 28 s (1 step) to 94 s (6 steps) on 16 vCPUs (AMD EPYC), summing to 7.9 min.", "r²SCAN single point with band energies, 3 runs (36 atoms, 90 k-points, bands at 58 k-points, spin-polarised): 42 to 59 s each on 16 vCPUs (AMD EPYC), summing to 2.5 min.", "Together these used 2.8 vCPU-hours."]}}